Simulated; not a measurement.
{"formula": "CaCo2Si", "space_group": "R-3m", "property": "relaxed structure and formation energy", "method": {"name": "r²SCAN", "program": "dft", "known_error": "On magnetic metals in our tests, it missed measured formation enthalpies by 0.08 eV per atom and volumes by 2% on average. Its competing phases and elements may have used any of our builds. Put on one zero, their energies agreed within 0.13 meV per atom in nine of ten, but about one magnetic run in fifty ended in another state."}, "notes": ["A learned potential took the relaxation's first steps, and DFT finished it. No distortion of lower symmetry was looked for, except any that an order of spins or orbitals brings, so the crystal may be unstable against one.", "The hull is built from a list of measured and predicted phases of these elements, in the same method. Most of those were relaxed by a learned potential and then loosely by DFT, which in a few left the potential's cell as it was.", "In our tests the cohesive energies of 22 transition metals missed by 0.4 eV per atom on average, and a compound carries its elements' errors in proportion.", "The states at the Fermi level are averaged over about 0.1 eV.", "The formation energy is relative to fcc Ca, ferromagnetic fcc Co (lower in r²SCAN than its usual form) and diamond Si.", "r²SCAN puts the magnetic metals Cr, Fe and Co too low in energy beside many of their compounds, so one that has been made can seem unstable, most of all where that element is among its competing phases. In our tests, the formation energies of CoSb, Co₂P, Zr₂Co, HfCo₂, FeGe, FeSi and Cr₃Si lay about 0.1 to 0.2 eV per atom above measured ones, but those of Pt's alloys with Cr or Fe (CrPt₃, FePt, FePt₃ and Fe₃Pt) lay about as far below.", "r²SCAN can give a metal moments that are too large, or that the real one lacks, and can choose the wrong order."], "caution": "Some of these results are doubtful; see the notes after them.", "values": {"formation_energy_eV_per_atom": -0.319, "energy_above_hull_meV_per_atom": 45, "cohesive_energy_eV_per_atom": 4.37, "band_gap_eV": 0.0, "states_at_fermi_level_per_eV_per_atom": 0.3, "unenhanced_sommerfeld_coefficient_mJ_per_K2_per_mol_of_atoms": 0.71, "density_g_per_cm3": 4.3, "volume_Å3_per_atom": 17.95, "magnetic_order": "ferromagnetic", "kind_of_order_is_decided_in_this_method": true, "net_moment_μB_per_formula_unit": 3.07, "dimensions_of_bonding": 3, "is_polar": false, "nearest_neighbours_Å": {"Co–Si": 2.34, "Ca–Co": 2.75}, "neighbours": {"Ca": "8 Co (2 at 2.75 and 6 at 3.31 Å, the nearest two 180° apart) and 6 Si at 3.45 Å", "Co": "3 Si at 2.34 Å, 3 Co at 2.36 Å and 4 Ca (1 at 2.75 and 3 at 3.31 Å)", "Si": "6 Co at 2.34 Å and 6 Ca at 3.45 Å [distorted icosahedron]"}, "lowest_mixture_of_other_formulas": [{"formula": "CaCo2Si2", "space_group": "I4/mmm", "share_of_atoms": 0.417, "formation_energy_eV_per_atom": -0.547, "structure_is_from": "the Materials Project"}, {"formula": "Co", "share_of_atoms": 0.333}, {"formula": "Ca2Si", "space_group": "Pnma", "share_of_atoms": 0.25, "formation_energy_eV_per_atom": -0.544, "structure_is_from": "the Materials Project"}], "energy_above_that_mixture_meV_per_atom": 45}, "structure": {"cell": {"a": 4.034, "c": 15.282}, "sites": [["Ca", "3a", 0, 0, 0], ["Co", "6c", 0, 0, 0.1797], ["Si", "3b", 0, 0, 0.5]], "relaxed_in": "r²SCAN", "before_relaxation": {"source": "a calculated one from the Alexandria database", "space_group": "R-3m", "cell": {"a": 4.019, "c": 15.13}, "sites": [["Ca", "3a", 0, 0, 0], ["Co", "6c", 0, 0, 0.184], ["Si", "3b", 0, 0, 0.5]]}}, "notes_on_the_results": {"notes": ["Another structure of this formula, one built by analogy with a form of CaNi₂Si, in space group P6_3/mmc, lies 2 meV per atom above the crystal, which counts as a tie, and has nearly the same volume."]}, "run_times": {"relaxation_and_ground_state": ["The learned potential PET-OMat, first guess at the structure, which DFT may not use (4 atoms): 8 s on 4 vCPUs (AMD EPYC).", "r²SCAN single point, 10 runs: from 5 s (4 atoms, 196 k-points, spin-polarised) to 16 s (8 atoms, 250 k-points, spin-polarised, light settings) on 4 vCPUs (AMD EPYC), summing to 1.7 min.", "r²SCAN single point, 6 runs (spin-polarised): from 10 s (8 atoms, 392 k-points, light settings) to 23 s (16 atoms, 288 k-points) on 16 vCPUs (AMD EPYC), summing to 93 s.", "r²SCAN relaxation (4 atoms, 675 k-points, spin-polarised, 6 steps): 26 s on 4 vCPUs (AMD EPYC).", "r²SCAN relaxation, 3 runs (spin-polarised): from 15 s (8 atoms, 288 k-points, 6 steps) to 43 s (16 atoms, 144 k-points, 5 steps) on 16 vCPUs, summing to 82 s.", "r²SCAN single point with band energies (4 atoms, 4,000 k-points, bands at 366 k-points, spin-polarised): 16 s on 16 vCPUs (AMD EPYC).", "Together these used 60 vCPU-minutes."]}}